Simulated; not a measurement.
{"material": "amorphous Be₀.₈Sr₀.₂O₁ on 4H-SiC", "family": "amorphous insulators on GaN and silicon carbide", "design": {"channel": "4H-SiC", "host": "Be", "guest": "Sr", "share": 0.2, "nitrogen": 0}, "what": "one periodic stack of amorphous Be₀.₈Sr₀.₂O₁ and 4H-SiC(0001), with two interfaces", "formula": "Be52Sr13C120H24O77Si120", "method": "Quenched from the melt with the learned potential PET-MAD, and partly relaxed in r²SCAN with the channel's inner planes held. The barriers use this stack's line-up, HSE06 edges for the channel, and dielectric-dependent PBE0 edges for the vibrating glass. The channel is two mirrored halves, whose backs are capped with hydrogen and face each other across a gap.", "check_against_measurements": {"summary": "Barriers for holes were compared with 18 photoemission values from three groups, mostly of simple oxides on GaN. A change of insulator within one group's values was 0.63 eV off, against 1.03 eV for predicting no change, but among the metal oxides alone it was hardly better than predicting no change. Barriers for electrons failed the same check (1.6 eV off, no better than no change), and oxynitrides, the interface's own dipole and the other properties are unchecked.", "properties": {"barrier for holes": {"bar": "missed, with an error in a change of 0.63 eV, where 0.5 was allowed and predicting no change gives 1.03", "least_change_taken_as_resolved": "0.65 eV"}}, "failed": {"barrier for electrons": "an error in a change of 1.63 eV, against a bar of 0.50 and 1.60 for predicting no change"}}, "known_limit": "Against 12 measured cases on GaN and SiC, ten of this method's conduction edges were within about 0.8 eV, as often high as low. MgO's was about 3 eV too low, and that of an oxide of Al and Ti 1.5 eV too high. So a change in the barrier for electrons between insulators was no better than predicting none.", "caveats": ["By our own rule, a cell is partly crystallised if its cations' strongest Bragg peak is over half a perfect crystal's. Glassy ones have 0.15 to 0.4 of it, and some lie between.", "The hybrid's gaps of these glasses can miss those of real films by about 2 eV either way. Silica's is 9.9 eV against a measured 8.9 (Afanas'ev and Stesmans, 2000), and MgO's barriers on GaN are 2.3 eV for holes and 0.1 for electrons, against a measured 1.2 and 2.8 (Supardan and colleagues, 2019)."], "quench_ps": 15.0, "partly_crystallised": false, "strongest_bragg_peak_of_the_cations": 0.147, "barriers_ev": {"electrons": 0.701, "holes": 3.349}, "r2scan_gap_at_one_k_point_ev": 2.614, "largest_force_left_ev_angstrom": 0.07, "structure_from_learned_potential": {"lattice_angstrom": [[9.228, 5.328, 0.0], [-9.228, 5.328, 0.0], [0.0, 0.0, 45.505]], "sites_fractional": [["Si", 1.0, 0.4995, 0.6025], ["Si", 0.1652, 0.8293, 0.6013], ["Si", 0.0043, 0.9993, 0.6022], ["Si", 0.1615, 0.3355, 0.6051], ["Si", 0.3388, 0.6702, 0.6028], ["Si", 0.3349, 0.1672, 0.6024], ["Si", 0.4976, 0.4936, 0.6035], ["Si", 0.6642, 0.8313, 0.6027], ["Si", 0.5017, 0.9968, 0.6023], ["Si", 0.663, 0.3314, 0.6034], ["Si", 0.8374, 0.6656, 0.602], ["Si", 0.8334, 0.1704, 0.6021], ["C", 0.1679, 0.6648, 0.5888], ["C", 0.3329, 0.9982, 0.5892], ["C", 0.1675, 0.17, 0.5898], ["C", 0.332, 0.4987, 0.5903], ["C", 0.5016, 0.8328, 0.5871], ["C", 0.4989, 0.3313, 0.5876], ["C", 0.6669, 0.6643, 0.59], ["C", 0.8348, 0.0001, 0.59], ["C", 0.6655, 0.1662, 0.5887], ["C", 0.8329, 0.4971, 0.5887], ["C", 0.001, 0.8332, 0.5875], ["C", 0.0002, 0.3351, 0.5882], ["Si", 0.1669, 0.6661, 0.5471], ["Si", 0.3334, 0.9999, 0.5472], ["Si", 0.167, 0.1681, 0.5476], ["Si", 0.3328, 0.4993, 0.5479], ["Si", 0.5002, 0.8331, 0.5466], ["Si", 0.4998, 0.333, 0.5469], ["Si", 0.6664, 0.666, 0.5476], ["Si", 0.8334, 0.9999, 0.5475], ["Si", 0.6663, 0.1668, 0.5472], ["Si", 0.8329, 0.499, 0.5472], ["Si", 0.0, 0.8334, 0.5465], ["Si", 0.0004, 0.3339, 0.547], ["C", 0.1667, 0.5, 0.5332], ["C", 0.3333, 0.8333, 0.5332], ["C", 0.1667, 1.0, 0.5332], ["C", 0.3333, 0.3333, 0.5332], ["C", 0.5, 0.6667, 0.5332], ["C", 0.5, 0.1667, 0.5332], ["C", 0.6667, 0.5, 0.5332], ["C", 0.8333, 0.8333, 0.5332], ["C", 0.6667, 1.0, 0.5332], ["C", 0.8333, 0.3333, 0.5332], ["C", 0.0, 0.6667, 0.5332], ["C", 0.0, 0.1667, 0.5332], ["Si", 0.1667, 0.5, 0.4916], ["Si", 0.3333, 0.8333, 0.4916], ["Si", 0.1667, 1.0, 0.4916], ["Si", 0.3333, 0.3333, 0.4916], ["Si", 0.5, 0.6667, 0.4916], ["Si", 0.5, 0.1667, 0.4916], ["Si", 0.6667, 0.5, 0.4916], ["Si", 0.8333, 0.8333, 0.4916], ["Si", 0.6667, 1.0, 0.4916], ["Si", 0.8333, 0.3333, 0.4916], ["Si", 0.0, 0.6667, 0.4916], ["Si", 0.0, 0.1667, 0.4916], ["C", 0.1667, 0.6667, 0.4777], ["C", 0.3333, 0.0, 0.4777], ["C", 0.1667, 0.1667, 0.4777], ["C", 0.3333, 0.5, 0.4777], ["C", 0.5, 0.8333, 0.4777], ["C", 0.5, 0.3333, 0.4777], ["C", 0.6667, 0.6667, 0.4777], ["C", 0.8333, 0.0, 0.4777], ["C", 0.6667, 0.1667, 0.4777], ["C", 0.8333, 0.5, 0.4777], ["C", 0.0, 0.8333, 0.4777], ["C", 0.0, 0.3333, 0.4777], ["Si", 0.1667, 0.6667, 0.4362], ["Si", 0.3333, 0.0, 0.4362], ["Si", 0.1667, 0.1667, 0.4362], ["Si", 0.3333, 0.5, 0.4362], ["Si", 0.5, 0.8333, 0.4362], ["Si", 0.5, 0.3333, 0.4362], ["Si", 0.6667, 0.6667, 0.4362], ["Si", 0.8333, 0.0, 0.4362], ["Si", 0.6667, 0.1667, 0.4362], ["Si", 0.8333, 0.5, 0.4362], ["Si", 0.0, 0.8333, 0.4362], ["Si", 0.0, 0.3333, 0.4362], ["C", 1.0, 0.5, 0.4225], ["C", 0.1667, 0.8333, 0.4225], ["C", 0.0, 0.0, 0.4225], ["C", 0.1667, 0.3333, 0.4225], ["C", 0.3333, 0.6667, 0.4225], ["C", 0.3333, 0.1667, 0.4225], ["C", 0.5, 0.5, 0.4225], ["C", 0.6667, 0.8333, 0.4225], ["C", 0.5, 1.0, 0.4225], ["C", 0.6667, 0.3333, 0.4225], ["C", 0.8333, 0.6667, 0.4225], ["C", 0.8333, 0.1667, 0.4225], ["Si", 1.0, 0.5, 0.3809], ["Si", 0.1667, 0.8333, 0.3809], ["Si", 0.0, 0.0, 0.3809], ["Si", 0.1667, 0.3333, 0.3809], ["Si", 0.3333, 0.6667, 0.3809], ["Si", 0.3333, 0.1667, 0.3809], ["Si", 0.5, 0.5, 0.3809], ["Si", 0.6667, 0.8333, 0.3809], ["Si", 0.5, 1.0, 0.3809], ["Si", 0.6667, 0.3333, 0.3809], ["Si", 0.8333, 0.6667, 0.3809], ["Si", 0.8333, 0.1667, 0.3809], ["C", 0.1667, 0.6667, 0.367], ["C", 0.3333, 0.0, 0.367], ["C", 0.1667, 0.1667, 0.367], ["C", 0.3333, 0.5, 0.367], ["C", 0.5, 0.8333, 0.367], ["C", 0.5, 0.3333, 0.367], ["C", 0.6667, 0.6667, 0.367], ["C", 0.8333, 0.0, 0.367], ["C", 0.6667, 0.1667, 0.367], ["C", 0.8333, 0.5, 0.367], ["C", 0.0, 0.8333, 0.367], ["C", 0.0, 0.3333, 0.367], ["H", 0.1667, 0.6667, 0.3435], ["H", 0.3333, 0.0, 0.3435], ["H", 0.1667, 0.1667, 0.3435], ["H", 0.3333, 0.5, 0.3435], ["H", 0.5, 0.8333, 0.3435], ["H", 0.5, 0.3333, 0.3435], ["H", 0.6667, 0.6667, 0.3435], ["H", 0.8333, 0.0, 0.3435], ["H", 0.6667, 0.1667, 0.3435], ["H", 0.8333, 0.5, 0.3435], ["H", 0.0, 0.8333, 0.3435], ["H", 0.0, 0.3333, 0.3435], ["Si", 0.9997, 0.5039, 0.9998], ["Si", 0.1633, 0.8348, 0.0011], ["Si", 0.0085, 0.0063, 0.0017], ["Si", 0.1655, 0.3339, 0.9994], ["Si", 0.3377, 0.6707, 0.998], ["Si", 0.3338, 0.1731, 0.0018], ["Si", 0.5017, 0.5033, 0.0005], ["Si", 0.6737, 0.846, 0.9989], ["Si", 0.5003, 0.0058, 0.9983], ["Si", 0.6619, 0.3355, 0.0005], ["Si", 0.8361, 0.6777, 0.9982], ["Si", 0.8314, 0.1723, 0.9998], ["C", 0.1692, 0.6699, 0.0133], ["C", 0.3325, 0.0026, 0.0129], ["C", 0.1691, 0.1723, 0.0155], ["C", 0.3331, 0.5029, 0.0128], ["C", 0.5026, 0.8394, 0.0123], ["C", 0.5, 0.3371, 0.0154], ["C", 0.6684, 0.6745, 0.0126], ["C", 0.8393, 0.0085, 0.0136], ["C", 0.6656, 0.1703, 0.0139], ["C", 0.8317, 0.5053, 0.0121], ["C", 0.0, 0.8364, 0.0151], ["C", 0.9994, 0.3373, 0.0131], ["Si", 0.1674, 0.667, 0.055], ["Si", 0.3333, 0.0002, 0.0551], ["Si", 0.1671, 0.1678, 0.0561], ["Si", 0.3331, 0.5005, 0.0548], ["Si", 0.5004, 0.8343, 0.0545], ["Si", 0.5, 0.3339, 0.056], ["Si", 0.6672, 0.6683, 0.0547], ["Si", 0.8342, 0.0014, 0.0552], ["Si", 0.6663, 0.167, 0.0553], ["Si", 0.8329, 0.5012, 0.0546], ["Si", 0.9996, 0.8334, 0.0558], ["Si", 0.9999, 0.3339, 0.055], ["C", 0.1667, 0.5, 0.069], ["C", 0.3333, 0.8333, 0.069], ["C", 0.1667, 1.0, 0.069], ["C", 0.3333, 0.3333, 0.069], ["C", 0.5, 0.6667, 0.069], ["C", 0.5, 0.1667, 0.069], ["C", 0.6667, 0.5, 0.069], ["C", 0.8333, 0.8333, 0.069], ["C", 0.6667, 1.0, 0.069], ["C", 0.8333, 0.3333, 0.069], ["C", 0.0, 0.6667, 0.069], ["C", 0.0, 0.1667, 0.069], ["Si", 0.1667, 0.5, 0.1107], ["Si", 0.3333, 0.8333, 0.1107], ["Si", 0.1667, 1.0, 0.1107], ["Si", 0.3333, 0.3333, 0.1107], ["Si", 0.5, 0.6667, 0.1107], ["Si", 0.5, 0.1667, 0.1107], ["Si", 0.6667, 0.5, 0.1107], ["Si", 0.8333, 0.8333, 0.1107], ["Si", 0.6667, 1.0, 0.1107], ["Si", 0.8333, 0.3333, 0.1107], ["Si", 0.0, 0.6667, 0.1107], ["Si", 0.0, 0.1667, 0.1107], ["C", 0.1667, 0.6667, 0.1245], ["C", 0.3333, 0.0, 0.1245], ["C", 0.1667, 0.1667, 0.1245], ["C", 0.3333, 0.5, 0.1245], ["C", 0.5, 0.8333, 0.1245], ["C", 0.5, 0.3333, 0.1245], ["C", 0.6667, 0.6667, 0.1245], ["C", 0.8333, 0.0, 0.1245], ["C", 0.6667, 0.1667, 0.1245], ["C", 0.8333, 0.5, 0.1245], ["C", 0.0, 0.8333, 0.1245], ["C", 0.0, 0.3333, 0.1245], ["Si", 0.1667, 0.6667, 0.166], ["Si", 0.3333, 0.0, 0.166], ["Si", 0.1667, 0.1667, 0.166], ["Si", 0.3333, 0.5, 0.166], ["Si", 0.5, 0.8333, 0.166], ["Si", 0.5, 0.3333, 0.166], ["Si", 0.6667, 0.6667, 0.166], ["Si", 0.8333, 0.0, 0.166], ["Si", 0.6667, 0.1667, 0.166], ["Si", 0.8333, 0.5, 0.166], ["Si", 0.0, 0.8333, 0.166], ["Si", 0.0, 0.3333, 0.166], ["C", 1.0, 0.5, 0.1797], ["C", 0.1667, 0.8333, 0.1797], ["C", 0.0, 0.0, 0.1797], ["C", 0.1667, 0.3333, 0.1797], ["C", 0.3333, 0.6667, 0.1797], ["C", 0.3333, 0.1667, 0.1797], ["C", 0.5, 0.5, 0.1797], ["C", 0.6667, 0.8333, 0.1797], ["C", 0.5, 1.0, 0.1797], ["C", 0.6667, 0.3333, 0.1797], ["C", 0.8333, 0.6667, 0.1797], ["C", 0.8333, 0.1667, 0.1797], ["Si", 1.0, 0.5, 0.2213], ["Si", 0.1667, 0.8333, 0.2213], ["Si", 0.0, 0.0, 0.2213], ["Si", 0.1667, 0.3333, 0.2213], ["Si", 0.3333, 0.6667, 0.2213], ["Si", 0.3333, 0.1667, 0.2213], ["Si", 0.5, 0.5, 0.2213], ["Si", 0.6667, 0.8333, 0.2213], ["Si", 0.5, 1.0, 0.2213], ["Si", 0.6667, 0.3333, 0.2213], ["Si", 0.8333, 0.6667, 0.2213], ["Si", 0.8333, 0.1667, 0.2213], ["C", 0.1667, 0.6667, 0.2352], ["C", 0.3333, 0.0, 0.2352], ["C", 0.1667, 0.1667, 0.2352], ["C", 0.3333, 0.5, 0.2352], ["C", 0.5, 0.8333, 0.2352], ["C", 0.5, 0.3333, 0.2352], ["C", 0.6667, 0.6667, 0.2352], ["C", 0.8333, 0.0, 0.2352], ["C", 0.6667, 0.1667, 0.2352], ["C", 0.8333, 0.5, 0.2352], ["C", 0.0, 0.8333, 0.2352], ["C", 0.0, 0.3333, 0.2352], ["H", 0.1667, 0.6667, 0.2587], ["H", 0.3333, 0.0, 0.2587], ["H", 0.1667, 0.1667, 0.2587], ["H", 0.3333, 0.5, 0.2587], ["H", 0.5, 0.8333, 0.2587], ["H", 0.5, 0.3333, 0.2587], ["H", 0.6667, 0.6667, 0.2587], ["H", 0.8333, 0.0, 0.2587], ["H", 0.6667, 0.1667, 0.2587], ["H", 0.8333, 0.5, 0.2587], ["H", 0.0, 0.8333, 0.2587], ["H", 0.0, 0.3333, 0.2587], ["O", 0.8073, 0.1721, 0.8803], ["O", 0.653, 0.8807, 0.7436], ["Be", 0.1883, 0.0113, 0.8531], ["O", 0.5002, 0.8419, 0.6881], ["O", 0.0297, 0.8333, 0.7336], ["O", 0.4129, 0.5207, 0.7571], ["Be", 0.2899, 0.7867, 0.7505], ["Be", 0.9756, 0.3299, 0.6523], ["Be", 0.0787, 0.2857, 0.8024], ["O", 0.4279, 0.7267, 0.9031], ["O", 0.9621, 0.6116, 0.8825], ["O", 0.3618, 0.9042, 0.8222], ["O", 0.1616, 0.9649, 0.6842], ["Be", 0.8413, 0.0486, 0.8893], ["Be", 0.3297, 0.2846, 0.9014], ["O", 0.0071, 0.5139, 0.9638], ["Sr", 0.8417, 0.0082, 0.6691], ["Be", 0.1793, 0.1778, 0.9523], ["O", 0.6288, 0.3137, 0.9645], ["Be", 0.7816, 0.8987, 0.7248], ["O", 0.1901, 0.1744, 0.9171], ["O", 0.0452, 0.8676, 0.8562], ["Be", 0.5822, 0.9299, 0.7689], ["O", 0.7991, 0.7044, 0.8853], ["O", 0.1386, 0.8198, 0.9645], ["Be", 0.3676, 0.9338, 0.8591], ["O", 0.5285, 0.9816, 0.8735], ["O", 0.3569, 0.3492, 0.8704], ["Be", 0.4941, 0.3201, 0.6498], ["O", 0.8862, 0.3082, 0.7396], ["Be", 0.5369, 0.332, 0.7177], ["O", 0.5461, 0.8373, 0.7986], ["O", 0.7998, 0.857, 0.8356], ["Sr", 0.6413, 0.6847, 0.9286], ["Sr", 0.0691, 0.6916, 0.8258], ["O", 0.1776, 0.6819, 0.9228], ["Be", 0.1163, 0.934, 0.6524], ["O", 0.6412, 0.3292, 0.6389], ["Be", 0.2009, 0.4749, 0.8511], ["O", 0.8124, 0.1657, 0.9632], ["Be", 0.7151, 0.7654, 0.8654], ["O", 0.1339, 0.3394, 0.6414], ["Be", 0.5866, 0.3161, 0.9027], ["O", 0.2016, 0.8151, 0.7754], ["Be", 0.5208, 0.4677, 0.8722], ["O", 0.4469, 0.925, 0.7449], ["Be", 0.5054, 0.8372, 0.6505], ["O", 0.6135, 0.1947, 0.914], ["O", 0.6615, 0.1101, 0.7728], ["Be", 0.9716, 0.7802, 0.8873], ["Be", 0.551, 0.7343, 0.6979], ["O", 0.4861, 0.3091, 0.6858], ["O", 0.5052, 0.979, 0.6377], ["O", 0.3603, 0.6933, 0.6383], ["O", 0.4939, 0.2015, 0.7387], ["O", 0.8462, 0.1928, 0.6376], ["Be", 0.0178, 0.3283, 0.7203], ["O", 0.4917, 0.4665, 0.639], ["Sr", 0.8985, 0.5614, 0.7388], ["Be", 0.1214, 0.2001, 0.8501], ["Be", 0.17, 0.0952, 0.7944], ["O", 0.0236, 0.995, 0.6384], ["Be", 0.3646, 0.4376, 0.7855], ["O", 0.3265, 0.0989, 0.7863], ["O", 0.7153, 0.7878, 0.6991], ["O", 0.9966, 0.0751, 0.8709], ["Be", 0.4854, 0.3377, 0.9534], ["O", 0.5618, 0.619, 0.8612], ["Be", 0.415, 0.7903, 0.8176], ["Be", 0.3258, 0.6934, 0.9303], ["Be", 0.3146, 0.6747, 0.875], ["O", 0.2496, 0.7784, 0.8712], ["Be", 0.949, 0.9363, 0.8492], ["Be", 0.3445, 0.1427, 0.7529], ["Be", 0.5672, 0.1067, 0.7446], ["Sr", 0.4502, 0.2537, 0.8291], ["O", 0.6277, 0.4915, 0.729], ["O", 0.8628, 0.6663, 0.6374], ["Be", 0.0983, 0.6659, 0.9511], ["O", 0.4358, 0.5777, 0.7059], ["O", 0.5103, 0.4883, 0.9652], ["Be", 0.654, 0.1225, 0.8888], ["Sr", 0.7164, 0.7333, 0.7886], ["Be", 0.8004, 0.563, 0.8802], ["Be", 0.3071, 0.5416, 0.7339], ["Be", 0.8049, 0.2278, 0.7101], ["Be", 0.4579, 0.5787, 0.8354], ["Be", 0.5621, 0.9293, 0.7194], ["O", 0.1721, 0.3697, 0.7267], ["O", 0.1717, 0.1134, 0.8298], ["O", 0.154, 0.3056, 0.9639], ["O", 0.9152, 0.6779, 0.7844], ["Be", 0.9927, 0.6549, 0.6521], ["O", 0.2076, 0.2901, 0.7834], ["Sr", 0.6878, 0.5764, 0.6748], ["O", 0.9251, 0.2203, 0.7935], ["O", 0.1218, 0.3326, 0.8352], ["O", 0.7027, 0.8848, 0.8862], ["O", 0.042, 0.9724, 0.7775], ["Be", 0.0642, 0.8242, 0.7013], ["Sr", 0.433, 0.0563, 0.6795], ["O", 0.3485, 0.674, 0.9624], ["Be", 0.0012, 0.8541, 0.95], ["O", 0.7001, 0.8772, 0.9632], ["Sr", 0.3053, 0.9831, 0.921], ["Be", 0.1938, 0.2706, 0.7487], ["O", 0.6472, 0.421, 0.8755], ["Sr", 0.2211, 0.2299, 0.6821], ["O", 0.0028, 0.5035, 0.6398], ["O", 0.222, 0.1523, 0.7367], ["Sr", 0.2146, 0.6078, 0.6803], ["O", 0.3453, 0.1728, 0.6387], ["O", 0.6482, 0.8315, 0.6386], ["Sr", 0.7385, 0.0579, 0.8283], ["O", 0.5047, 0.0249, 0.9622], ["Be", 0.6191, 0.1748, 0.9488], ["O", 0.0401, 0.0111, 0.9658], ["Be", 0.8281, 0.2101, 0.7686], ["Be", 0.0476, 0.9973, 0.7409], ["O", 0.24, 0.6436, 0.7349], ["O", 0.904, 0.0619, 0.9217], ["Be", 0.0345, 0.0432, 0.9081], ["O", 0.856, 0.7126, 0.9626], ["O", 0.1654, 0.5198, 0.8798], ["O", 0.0013, 0.6689, 0.6869], ["O", 0.3335, 0.0598, 0.8667], ["O", 0.0328, 0.8882, 0.9153], ["Sr", 0.0045, 0.3389, 0.9233], ["Be", 0.1208, 0.6462, 0.8897], ["Be", 0.0424, 0.8228, 0.7693], ["O", 0.9359, 0.027, 0.7231], ["O", 0.1444, 0.8158, 0.6377], ["O", 0.343, 0.635, 0.8378], ["Be", 0.5102, 0.5356, 0.7307], ["O", 0.4684, 0.4866, 0.8111], ["O", 0.4751, 0.3397, 0.9189], ["Be", 0.3121, 0.9473, 0.7932], ["Be", 0.8112, 0.0274, 0.9493], ["Be", 0.5523, 0.8627, 0.8881], ["O", 0.9458, 0.2995, 0.6888], ["O", 0.3335, 0.1912, 0.9655], ["O", 0.6517, 0.1046, 0.7123]]}, "structure_after_r2scan": {"lattice_angstrom": [[9.228, 5.328, 0.0], [-9.228, 5.328, 0.0], [0.0, 0.0, 45.505]], "sites_fractional": [["Si", 0.9989, 0.4973, 0.6022], ["Si", 0.1643, 0.8272, 0.6012], ["Si", 0.0039, 0.9975, 0.6022], ["Si", 0.161, 0.3336, 0.6048], ["Si", 0.3373, 0.6681, 0.6023], ["Si", 0.3341, 0.1647, 0.6022], ["Si", 0.496, 0.4913, 0.6035], ["Si", 0.6629, 0.8286, 0.6025], ["Si", 0.5013, 0.9949, 0.6021], ["Si", 0.6625, 0.3299, 0.6032], ["Si", 0.8365, 0.6637, 0.6019], ["Si", 0.8322, 0.168, 0.602], ["C", 0.1669, 0.663, 0.5887], ["C", 0.3324, 0.9962, 0.5893], ["C", 0.167, 0.1683, 0.5898], ["C", 0.3313, 0.4972, 0.5902], ["C", 0.5008, 0.8311, 0.587], ["C", 0.4982, 0.3297, 0.5876], ["C", 0.6659, 0.6621, 0.5901], ["C", 0.834, 0.998, 0.5901], ["C", 0.6649, 0.1647, 0.5888], ["C", 0.8321, 0.4957, 0.5887], ["C", 0.0002, 0.8315, 0.5875], ["C", 0.9992, 0.3328, 0.5882], ["Si", 0.1667, 0.6658, 0.547], ["Si", 0.3333, 0.9994, 0.5472], ["Si", 0.167, 0.1678, 0.5475], ["Si", 0.3326, 0.4989, 0.5478], ["Si", 0.5002, 0.8329, 0.5465], ["Si", 0.4997, 0.3327, 0.5468], ["Si", 0.6662, 0.6654, 0.5476], ["Si", 0.8334, 0.9995, 0.5475], ["Si", 0.6661, 0.1665, 0.5472], ["Si", 0.8328, 0.4986, 0.5471], ["Si", 0.9999, 0.8331, 0.5466], ["Si", 0.0002, 0.3336, 0.547], ["C", 0.1667, 0.5, 0.5332], ["C", 0.3333, 0.8333, 0.5332], ["C", 0.1667, 1.0, 0.5332], ["C", 0.3333, 0.3333, 0.5332], ["C", 0.5, 0.6667, 0.5332], ["C", 0.5, 0.1667, 0.5332], ["C", 0.6667, 0.5, 0.5332], ["C", 0.8333, 0.8333, 0.5332], ["C", 0.6667, 1.0, 0.5332], ["C", 0.8333, 0.3333, 0.5332], ["C", 0.0, 0.6667, 0.5332], ["C", 0.0, 0.1667, 0.5332], ["Si", 0.1667, 0.5, 0.4916], ["Si", 0.3333, 0.8333, 0.4916], ["Si", 0.1667, 1.0, 0.4916], ["Si", 0.3333, 0.3333, 0.4916], ["Si", 0.5, 0.6667, 0.4916], ["Si", 0.5, 0.1667, 0.4916], ["Si", 0.6667, 0.5, 0.4916], ["Si", 0.8333, 0.8333, 0.4916], ["Si", 0.6667, 1.0, 0.4916], ["Si", 0.8333, 0.3333, 0.4916], ["Si", 0.0, 0.6667, 0.4916], ["Si", 0.0, 0.1667, 0.4916], ["C", 0.1667, 0.6667, 0.4777], ["C", 0.3333, 0.0, 0.4777], ["C", 0.1667, 0.1667, 0.4777], ["C", 0.3333, 0.5, 0.4777], ["C", 0.5, 0.8333, 0.4777], ["C", 0.5, 0.3333, 0.4777], ["C", 0.6667, 0.6667, 0.4777], ["C", 0.8333, 0.0, 0.4777], ["C", 0.6667, 0.1667, 0.4777], ["C", 0.8333, 0.5, 0.4777], ["C", 0.0, 0.8333, 0.4777], ["C", 0.0, 0.3333, 0.4777], ["Si", 0.1667, 0.6667, 0.4362], ["Si", 0.3333, 0.0, 0.4362], ["Si", 0.1667, 0.1667, 0.4362], ["Si", 0.3333, 0.5, 0.4362], ["Si", 0.5, 0.8333, 0.4362], ["Si", 0.5, 0.3333, 0.4362], ["Si", 0.6667, 0.6667, 0.4362], ["Si", 0.8333, 0.0, 0.4362], ["Si", 0.6667, 0.1667, 0.4362], ["Si", 0.8333, 0.5, 0.4362], ["Si", 0.0, 0.8333, 0.4362], ["Si", 0.0, 0.3333, 0.4362], ["C", 1.0, 0.5, 0.4225], ["C", 0.1667, 0.8333, 0.4225], ["C", 0.0, 0.0, 0.4225], ["C", 0.1667, 0.3333, 0.4225], ["C", 0.3333, 0.6667, 0.4225], ["C", 0.3333, 0.1667, 0.4225], ["C", 0.5, 0.5, 0.4225], ["C", 0.6667, 0.8333, 0.4225], ["C", 0.5, 1.0, 0.4225], ["C", 0.6667, 0.3333, 0.4225], ["C", 0.8333, 0.6667, 0.4225], ["C", 0.8333, 0.1667, 0.4225], ["Si", 1.0, 0.5, 0.3809], ["Si", 0.1667, 0.8333, 0.3809], ["Si", 0.0, 0.0, 0.3809], ["Si", 0.1667, 0.3333, 0.3809], ["Si", 0.3333, 0.6667, 0.3809], ["Si", 0.3333, 0.1667, 0.3809], ["Si", 0.5, 0.5, 0.3809], ["Si", 0.6667, 0.8333, 0.3809], ["Si", 0.5, 1.0, 0.3809], ["Si", 0.6667, 0.3333, 0.3809], ["Si", 0.8333, 0.6667, 0.3809], ["Si", 0.8333, 0.1667, 0.3809], ["C", 0.1667, 0.6667, 0.367], ["C", 0.3333, 0.0, 0.367], ["C", 0.1667, 0.1667, 0.367], ["C", 0.3333, 0.5, 0.367], ["C", 0.5, 0.8333, 0.367], ["C", 0.5, 0.3333, 0.367], ["C", 0.6667, 0.6667, 0.367], ["C", 0.8333, 0.0, 0.367], ["C", 0.6667, 0.1667, 0.367], ["C", 0.8333, 0.5, 0.367], ["C", 0.0, 0.8333, 0.367], ["C", 0.0, 0.3333, 0.367], ["H", 0.1667, 0.6667, 0.3435], ["H", 0.3333, 0.0, 0.3435], ["H", 0.1667, 0.1667, 0.3435], ["H", 0.3333, 0.5, 0.3435], ["H", 0.5, 0.8333, 0.3435], ["H", 0.5, 0.3333, 0.3435], ["H", 0.6667, 0.6667, 0.3435], ["H", 0.8333, 0.0, 0.3435], ["H", 0.6667, 0.1667, 0.3435], ["H", 0.8333, 0.5, 0.3435], ["H", 0.0, 0.8333, 0.3435], ["H", 0.0, 0.3333, 0.3435], ["Si", 0.9993, 0.5018, 0.9995], ["Si", 0.1629, 0.8325, 0.0013], ["Si", 0.0075, 0.0038, 0.0015], ["Si", 0.1644, 0.3313, 0.9993], ["Si", 0.3373, 0.6685, 0.9982], ["Si", 0.3329, 0.1702, 0.0018], ["Si", 0.5006, 0.5, 0.9999], ["Si", 0.6714, 0.8428, 0.9989], ["Si", 0.499, 0.003, 0.9987], ["Si", 0.662, 0.3333, 0.0006], ["Si", 0.8354, 0.6751, 0.9983], ["Si", 0.8294, 0.17, 0.9997], ["C", 0.1687, 0.6678, 0.0132], ["C", 0.3317, 0.0005, 0.013], ["C", 0.1681, 0.1701, 0.0154], ["C", 0.3326, 0.5004, 0.0125], ["C", 0.5017, 0.8372, 0.0124], ["C", 0.4997, 0.335, 0.0152], ["C", 0.6669, 0.6717, 0.0123], ["C", 0.8382, 0.0064, 0.0131], ["C", 0.6648, 0.1682, 0.0141], ["C", 0.8317, 0.5034, 0.012], ["C", 0.9995, 0.8346, 0.015], ["C", 0.9983, 0.3349, 0.0128], ["Si", 0.1673, 0.6666, 0.055], ["Si", 0.3331, 0.9997, 0.0552], ["Si", 0.1669, 0.1674, 0.056], ["Si", 0.333, 0.4998, 0.0546], ["Si", 0.5002, 0.8339, 0.0546], ["Si", 0.4998, 0.3336, 0.0559], ["Si", 0.6667, 0.6677, 0.0546], ["Si", 0.8343, 0.0012, 0.0551], ["Si", 0.6662, 0.1666, 0.0554], ["Si", 0.8328, 0.5008, 0.0546], ["Si", 0.9995, 0.8331, 0.0558], ["Si", 0.9996, 0.3334, 0.0549], ["C", 0.1667, 0.5, 0.069], ["C", 0.3333, 0.8333, 0.069], ["C", 0.1667, 1.0, 0.069], ["C", 0.3333, 0.3333, 0.069], ["C", 0.5, 0.6667, 0.069], ["C", 0.5, 0.1667, 0.069], ["C", 0.6667, 0.5, 0.069], ["C", 0.8333, 0.8333, 0.069], ["C", 0.6667, 1.0, 0.069], ["C", 0.8333, 0.3333, 0.069], ["C", 0.0, 0.6667, 0.069], ["C", 0.0, 0.1667, 0.069], ["Si", 0.1667, 0.5, 0.1107], ["Si", 0.3333, 0.8333, 0.1107], ["Si", 0.1667, 1.0, 0.1107], ["Si", 0.3333, 0.3333, 0.1107], ["Si", 0.5, 0.6667, 0.1107], ["Si", 0.5, 0.1667, 0.1107], ["Si", 0.6667, 0.5, 0.1107], ["Si", 0.8333, 0.8333, 0.1107], ["Si", 0.6667, 1.0, 0.1107], ["Si", 0.8333, 0.3333, 0.1107], ["Si", 0.0, 0.6667, 0.1107], ["Si", 0.0, 0.1667, 0.1107], ["C", 0.1667, 0.6667, 0.1245], ["C", 0.3333, 0.0, 0.1245], ["C", 0.1667, 0.1667, 0.1245], ["C", 0.3333, 0.5, 0.1245], ["C", 0.5, 0.8333, 0.1245], ["C", 0.5, 0.3333, 0.1245], ["C", 0.6667, 0.6667, 0.1245], ["C", 0.8333, 0.0, 0.1245], ["C", 0.6667, 0.1667, 0.1245], ["C", 0.8333, 0.5, 0.1245], ["C", 0.0, 0.8333, 0.1245], ["C", 0.0, 0.3333, 0.1245], ["Si", 0.1667, 0.6667, 0.166], ["Si", 0.3333, 0.0, 0.166], ["Si", 0.1667, 0.1667, 0.166], ["Si", 0.3333, 0.5, 0.166], ["Si", 0.5, 0.8333, 0.166], ["Si", 0.5, 0.3333, 0.166], ["Si", 0.6667, 0.6667, 0.166], ["Si", 0.8333, 0.0, 0.166], ["Si", 0.6667, 0.1667, 0.166], ["Si", 0.8333, 0.5, 0.166], ["Si", 0.0, 0.8333, 0.166], ["Si", 0.0, 0.3333, 0.166], ["C", 1.0, 0.5, 0.1797], ["C", 0.1667, 0.8333, 0.1797], ["C", 0.0, 0.0, 0.1797], ["C", 0.1667, 0.3333, 0.1797], ["C", 0.3333, 0.6667, 0.1797], ["C", 0.3333, 0.1667, 0.1797], ["C", 0.5, 0.5, 0.1797], ["C", 0.6667, 0.8333, 0.1797], ["C", 0.5, 1.0, 0.1797], ["C", 0.6667, 0.3333, 0.1797], ["C", 0.8333, 0.6667, 0.1797], ["C", 0.8333, 0.1667, 0.1797], ["Si", 1.0, 0.5, 0.2213], ["Si", 0.1667, 0.8333, 0.2213], ["Si", 0.0, 0.0, 0.2213], ["Si", 0.1667, 0.3333, 0.2213], ["Si", 0.3333, 0.6667, 0.2213], ["Si", 0.3333, 0.1667, 0.2213], ["Si", 0.5, 0.5, 0.2213], ["Si", 0.6667, 0.8333, 0.2213], ["Si", 0.5, 1.0, 0.2213], ["Si", 0.6667, 0.3333, 0.2213], ["Si", 0.8333, 0.6667, 0.2213], ["Si", 0.8333, 0.1667, 0.2213], ["C", 0.1667, 0.6667, 0.2352], ["C", 0.3333, 0.0, 0.2352], ["C", 0.1667, 0.1667, 0.2352], ["C", 0.3333, 0.5, 0.2352], ["C", 0.5, 0.8333, 0.2352], ["C", 0.5, 0.3333, 0.2352], ["C", 0.6667, 0.6667, 0.2352], ["C", 0.8333, 0.0, 0.2352], ["C", 0.6667, 0.1667, 0.2352], ["C", 0.8333, 0.5, 0.2352], ["C", 0.0, 0.8333, 0.2352], ["C", 0.0, 0.3333, 0.2352], ["H", 0.1667, 0.6667, 0.2587], ["H", 0.3333, 0.0, 0.2587], ["H", 0.1667, 0.1667, 0.2587], ["H", 0.3333, 0.5, 0.2587], ["H", 0.5, 0.8333, 0.2587], ["H", 0.5, 0.3333, 0.2587], ["H", 0.6667, 0.6667, 0.2587], ["H", 0.8333, 0.0, 0.2587], ["H", 0.6667, 0.1667, 0.2587], ["H", 0.8333, 0.5, 0.2587], ["H", 0.0, 0.8333, 0.2587], ["H", 0.0, 0.3333, 0.2587], ["O", 0.8071, 0.1605, 0.8787], ["O", 0.6477, 0.8689, 0.7431], ["Be", 0.1857, 0.998, 0.8539], ["O", 0.496, 0.8328, 0.6882], ["O", 0.0309, 0.824, 0.734], ["O", 0.4123, 0.5119, 0.7571], ["Be", 0.2872, 0.7757, 0.7509], ["Be", 0.974, 0.3247, 0.6519], ["Be", 0.0793, 0.2773, 0.803], ["O", 0.4276, 0.7151, 0.903], ["O", 0.9619, 0.6008, 0.8833], ["O", 0.3641, 0.8935, 0.8225], ["O", 0.1581, 0.9578, 0.6843], ["Be", 0.8397, 0.0383, 0.889], ["Be", 0.3287, 0.276, 0.9017], ["O", 0.0079, 0.5109, 0.9635], ["Sr", 0.8373, 0.0009, 0.6684], ["Be", 0.1775, 0.1732, 0.9525], ["O", 0.6314, 0.3095, 0.9645], ["Be", 0.7791, 0.8893, 0.7248], ["O", 0.1869, 0.1691, 0.9171], ["O", 0.0444, 0.8532, 0.8564], ["Be", 0.5791, 0.9168, 0.7689], ["O", 0.7997, 0.6946, 0.8856], ["O", 0.1385, 0.816, 0.9646], ["Be", 0.3664, 0.9217, 0.8597], ["O", 0.5268, 0.9719, 0.8743], ["O", 0.3602, 0.3436, 0.8709], ["Be", 0.4923, 0.3157, 0.6494], ["O", 0.8851, 0.2965, 0.7397], ["Be", 0.5361, 0.3236, 0.7179], ["O", 0.5448, 0.8241, 0.7987], ["O", 0.7992, 0.8417, 0.8354], ["Sr", 0.6461, 0.6802, 0.9295], ["Sr", 0.0648, 0.6744, 0.8258], ["O", 0.1814, 0.6816, 0.9227], ["Be", 0.1114, 0.9262, 0.6524], ["O", 0.6409, 0.3286, 0.6387], ["Be", 0.1991, 0.4584, 0.8524], ["O", 0.8043, 0.1613, 0.9627], ["Be", 0.7141, 0.753, 0.8654], ["O", 0.1327, 0.3368, 0.6414], ["Be", 0.5915, 0.3061, 0.9034], ["O", 0.2, 0.8039, 0.7762], ["Be", 0.524, 0.4587, 0.8732], ["O", 0.4435, 0.9152, 0.7452], ["Be", 0.5032, 0.8318, 0.6498], ["O", 0.6258, 0.1897, 0.9146], ["O", 0.6614, 0.0981, 0.7728], ["Be", 0.9721, 0.7705, 0.888], ["Be", 0.5492, 0.7262, 0.6978], ["O", 0.4846, 0.302, 0.686], ["O", 0.5056, 0.9754, 0.6376], ["O", 0.358, 0.6904, 0.6379], ["O", 0.4927, 0.1925, 0.739], ["O", 0.8444, 0.1884, 0.6376], ["Be", 0.0168, 0.3179, 0.7202], ["O", 0.4877, 0.4618, 0.6391], ["Sr", 0.9006, 0.5516, 0.738], ["Be", 0.1126, 0.1817, 0.8502], ["Be", 0.1674, 0.0743, 0.7954], ["O", 0.0236, 0.9929, 0.6386], ["Be", 0.3626, 0.4284, 0.7854], ["O", 0.3244, 0.0863, 0.7871], ["O", 0.7144, 0.7809, 0.6987], ["O", 0.9924, 0.0585, 0.871], ["Be", 0.4862, 0.3297, 0.9534], ["O", 0.5635, 0.607, 0.8611], ["Be", 0.4146, 0.7776, 0.8183], ["Be", 0.3268, 0.6879, 0.9303], ["Be", 0.3135, 0.6614, 0.8752], ["O", 0.248, 0.7639, 0.8703], ["Be", 0.9464, 0.9192, 0.8496], ["Be", 0.3437, 0.1327, 0.7536], ["Be", 0.5659, 0.0972, 0.7448], ["Sr", 0.4466, 0.2437, 0.8305], ["O", 0.6275, 0.4834, 0.7292], ["O", 0.862, 0.6636, 0.6375], ["Be", 0.1026, 0.6634, 0.9512], ["O", 0.4351, 0.5693, 0.7058], ["O", 0.5096, 0.4817, 0.9645], ["Be", 0.6559, 0.1138, 0.8886], ["Sr", 0.7105, 0.7122, 0.7888], ["Be", 0.8003, 0.5527, 0.8809], ["Be", 0.3058, 0.5313, 0.7337], ["Be", 0.8031, 0.2177, 0.7104], ["Be", 0.4563, 0.5641, 0.8359], ["Be", 0.5576, 0.919, 0.7194], ["O", 0.1716, 0.359, 0.7264], ["O", 0.1695, 0.0996, 0.8303], ["O", 0.1502, 0.3003, 0.9638], ["O", 0.9134, 0.6625, 0.7843], ["Be", 0.9909, 0.6491, 0.6518], ["O", 0.2058, 0.2859, 0.7834], ["Sr", 0.6854, 0.569, 0.6741], ["O", 0.9254, 0.2191, 0.7942], ["O", 0.119, 0.3171, 0.8362], ["O", 0.7013, 0.8743, 0.8854], ["O", 0.0383, 0.9578, 0.7783], ["Be", 0.0633, 0.8165, 0.7015], ["Sr", 0.4313, 0.0499, 0.6788], ["O", 0.3483, 0.6717, 0.9626], ["Be", 0.0019, 0.8494, 0.9504], ["O", 0.6964, 0.8727, 0.963], ["Sr", 0.3116, 0.9847, 0.9231], ["Be", 0.191, 0.26, 0.749], ["O", 0.6483, 0.4106, 0.8759], ["Sr", 0.2196, 0.2227, 0.6812], ["O", 0.0016, 0.4998, 0.6397], ["O", 0.2198, 0.1409, 0.7378], ["Sr", 0.2143, 0.5985, 0.6793], ["O", 0.3452, 0.1692, 0.6386], ["O", 0.6452, 0.8258, 0.6385], ["Sr", 0.7397, 0.0418, 0.8282], ["O", 0.5049, 0.0215, 0.9626], ["Be", 0.6324, 0.17, 0.95], ["O", 0.0405, 0.0075, 0.9656], ["Be", 0.8274, 0.201, 0.7687], ["Be", 0.0462, 0.9864, 0.7416], ["O", 0.2371, 0.6323, 0.7352], ["O", 0.8996, 0.0541, 0.9217], ["Be", 0.0321, 0.034, 0.9088], ["O", 0.8553, 0.7096, 0.9626], ["O", 0.1649, 0.5074, 0.8808], ["O", 0.0001, 0.6621, 0.6868], ["O", 0.331, 0.0472, 0.8674], ["O", 0.0324, 0.8813, 0.9155], ["Sr", 0.0037, 0.3321, 0.9235], ["Be", 0.1213, 0.6382, 0.89], ["Be", 0.0411, 0.8099, 0.7696], ["O", 0.9339, 0.0171, 0.7242], ["O", 0.1428, 0.8112, 0.6377], ["O", 0.3423, 0.6202, 0.8384], ["Be", 0.5097, 0.5272, 0.7307], ["O", 0.4674, 0.4745, 0.811], ["O", 0.4735, 0.3223, 0.9187], ["Be", 0.3136, 0.9356, 0.7937], ["Be", 0.8058, 0.0218, 0.9492], ["Be", 0.551, 0.8521, 0.8882], ["O", 0.9442, 0.292, 0.6889], ["O", 0.3321, 0.1865, 0.9654], ["O", 0.6489, 0.0949, 0.7124]]}, "definitions": "The barrier for holes is the channel's valence edge less the insulator's, and that for electrons is the insulator's conduction edge less the channel's. By our own rule, the glass's valence edge passes over one filled level for every 20 anions, which in oxides usually puts it 0.2 to 0.7 eV under the highest, and with nitrogen can put it further. Its conduction edge passes over up to as many empty levels that are spread over fewer than ten atoms.", "run_times": ["r²SCAN and HSE06 on the channel's crystal (8 atoms): 8 s on 16 vCPUs (Intel Xeon).", "melt, quench and vibrations of the glass with PET-MAD, 6 runs (140 atoms): 1,829 to 1,855 s each on 4 vCPUs (Intel Xeon).", "r²SCAN relaxation of the glass in the DFT code, 6 runs (140 atoms): 88 to 543 s each on 16 vCPUs (AMD EPYC, Intel Xeon).", "levels of the glass in the DFT code, once with HSE06 and twice with dielectric-dependent PBE0, 6 runs (140 atoms): 239 to 446 s each on 16 vCPUs (AMD EPYC, Intel Xeon).", "melt and quench of the insulator on the channel with PET-MAD, 10 runs (310 atoms): 665 to 1,106 s each on 16 vCPUs (AMD EPYC, Intel Xeon).", "r²SCAN relaxation of the stack in the DFT code, 10 runs (406 atoms): 193 to 436 s each on 16 vCPUs (AMD EPYC, Intel Xeon)."]}